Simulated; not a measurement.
{"formula": "Ga2S3", "space_group": "Cc", "property": "piezoelectric response", "method": {"name": "r²SCAN, from the Berry phases and stresses of strained cells, the Born charges and the vibrations at Γ, at 0 K", "program": "dft", "known_error": "In our tests of r²SCAN on three crystals like wurtzite, d₃₃ was 2 to 20% from the measured one, and a soft crystal's coefficients, or those whose electrons' and atoms' parts largely cancel, can be much further off."}, "notes": ["The coefficients are the independent ones of one domain, in Voigt's notation, with x along a and y in the plane of a and b. e is for a held strain, and d for a free crystal. Both change sign in the inverted crystal.", "The remaining notes are on the crystal's structure and ground state.", "A crystal with this formula and space group has been made, but this one began from another, predicted structure, and needn't have the same arrangement of atoms.", "The gap in r²SCAN is typically 20 to 30% too narrow, by our tests."], "values": {"largest_longitudinal_e_C_per_m2": 0.2, "largest_longitudinal_d_pC_per_N": 3.3, "largest_shear_d_pC_per_N": 5.9, "size_of_hydrostatic_d_pC_per_N": 1.3, "largest_longitudinal_g_mV_m_per_N": 43.4, "largest_thickness_coupling_k2_percent": 0.7, "largest_shear_thickness_coupling_k2_percent": 0.9, "largest_clamped_film_e31f_C_per_m2": 0.19, "largest_harvesting_figure_GPa": 0.5, "e_C_per_m2": {"e11": -0.19, "e12": 0.13, "e13": 0.07, "e15": -0.08, "e24": 0.05, "e26": 0.07, "e31": 0.06, "e32": 0.1, "e33": -0.05, "e35": 0.01}, "d_pC_per_N": {"d11": -3.3, "d12": 2.6, "d13": 0.8, "d15": -0.9, "d24": 3.6, "d26": 3.9, "d31": 0.3, "d32": 1.6, "d33": -0.7, "d35": 1.0}, "elastic_constants_GPa": {"C11": 76.8, "C12": 21.5, "C13": 17.7, "C22": 67.5, "C23": 14.2, "C33": 109, "C44": 25.9, "C55": 24.8, "C66": 28.6, "C15": 8.8, "C25": -10.3, "C35": -4.1, "C46": -10.7}}, "structure": {"cell": {"a": 6.416, "b": 11.271, "c": 6.377, "beta": 108.69}, "sites": [["Ga", "4a", 0, 0.0841, 0], ["Ga", "4a", 0.0325, 0.2531, 0.5038], ["S", "4a", 0.1381, 0.413, 0.3655], ["S", "4a", 0.1489, 0.251, 0.8872], ["S", "4a", 0.1527, 0.0795, 0.3826]], "relaxed_in": "r²SCAN", "starting_structure": "a calculated one from the Materials Project"}, "ground_state": {"method": "r²SCAN", "program": "dft", "energy_above_hull_meV_per_atom": 0, "magnetic_order": "none"}, "notes_on_the_results": {"notes": ["The longitudinal e is largest in size along (x, y, z) = (0.99, 0.00, 0.14), at −0.20 C/m². Of that, +0.47 comes from the electrons with the atoms held, and −0.67 from the atoms' shifts, to which the vibration at 313 cm⁻¹ (80% S and 20% Ga, by kinetic energy) gives −0.34.", "A plate's most nearly longitudinal thickness vibration has a coupling k² of up to 0.7%, with the plate's normal along (x, y, z) = (1.00, 0.00, 0.03). Along it, the static permittivity with the cell held is 8.5, and the stiffness against stretching is 78 GPa. A shear thickness vibration's k² is up to 0.9%, with the normal along (x, y, z) = (0.73, 0.49, 0.49). Its motion is along (x, y, z) = (−0.44, 0.85, 0.30), with an e of 0.13 C/m² in size and a stiffness at zero field of 23.8 GPa. The static permittivity along that normal is 8.4.", "In a film that its substrate holds in the plane, the transverse coefficient e₃₁,f, which is the charge on its faces for a stretch in the plane, is up to 0.19 C/m² in size, with the film's normal along (x, y, z) = (0.91, 0.00, 0.42). With that normal, e₃₁,f is +0.19 C/m² for a stretch along (x, y, z) = (0.00, 1.00, 0.00), against +0.08 for one across that. Of the +0.19, −0.36 comes from the electrons with the atoms held, and +0.55 from the atoms' shifts, to which the vibration at 401 cm⁻¹ (80% S and 20% Ga, by kinetic energy) gives +0.28. The harvesting figure e₃₁,f²/ε is up to 0.50 GPa, with the normal along (x, y, z) = (0.91, 0.00, 0.42), where the film's relative permittivity is 8.3.", "In size, the largest longitudinal d is 3.3 pC/N, along (x, y, z) = (1.00, 0.00, 0.04). The largest voltage coefficient g of a plate with electrodes on its faces, which is d over the free crystal's permittivity, both along its normal, is 43.4 mV m/N, along (x, y, z) = (1.00, 0.00, 0.08). The largest shear coefficient of any cut is 5.9 pC/N in size, with the field along (x, y, z) = (0.82, 0.51, 0.25), and the shear in a plane that contains the field. The hydrostatic coefficient, which is the polarisation that an equal pressure on all sides gives, is 1.3 pC/N in size."]}, "run_times": {"this_property": ["r²SCAN DFPT Γ-point phonons, permittivity and Born charges with their ground state (10 atoms, 80 k-points, further k-points of its own for the field's response): 62 s on 16 vCPUs (AMD EPYC).", "r²SCAN single point with Berry-phase polarisation, 9 runs (10 atoms, 4×4×4 k-mesh): 20 to 26 s each on 4 vCPUs (Intel Xeon), summing to 3.4 min.", "Together these used 30 vCPU-minutes."]}}